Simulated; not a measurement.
{"formula": "FeNi2", "space_group": "Immm", "property": "electric field gradients and quadrupole couplings", "method": {"name": "r²SCAN", "program": "our DFT code", "known_error": "In our tests on 74 crystals, none a known magnet or with a U, 83 quadrupole couplings lay typically 10% from the measured ones, but small ones can be far off, and in four salts with nearly degenerate d orbitals Fe's Mössbauer splittings were mostly 1.6 to 3 times too large."}, "notes": ["The gradients are for atoms at rest. Vzz is the tensor's principal value of largest size. A coupling is the size of eQVzz/h, for the isotope's tabulated quadrupole moment Q (Stone, IAEA, INDC(NDS)-0833, 2021).", "The gradient at Ni is less sure than the known error says. In our repeats of gradients over 0.3 × 10²¹ V/m² that passed our other checks, our DFT code's and VASP's sizes differed by over a quarter at 17 of 48 sites of Ni and 12 of 44 of Ir, against 4% of all others.", "The gradients are those of the magnetic state, whose order, uneven filling of the orbitals or slight distortion can give a site a gradient or an asymmetry that the structure's symmetry forbids. Where it makes a site's atoms differ, the largest is given. An NQR line leaves out the hyperfine field of that order, which would split it.", "The remaining notes are on the crystal's structure and ground state.", "r²SCAN puts the magnetic metals Cr, Fe and Co too low in energy beside many of their compounds, so one that has been made can seem unstable, most of all where that element is among its competing phases.", "r²SCAN can give a metal moments that are too large, or that the real one lacks, and can choose the wrong order."], "caution": "Some of these results are doubtful; see the notes after them.", "structure": {"cell": {"a": 2.524, "b": 3.425, "c": 7.596}, "sites": [["Fe", "2a", 0, 0, 0], ["Ni", "4i", 0, 0, 0.333]], "relaxed_in": "r²SCAN", "starting_structure": "a calculated one from the Alexandria database"}, "values": {"sites": {"Fe": {"Vzz_1e21_V_per_m2": 1.53, "asymmetry": 0.08}, "Ni": {"Vzz_1e21_V_per_m2": -2.65, "asymmetry": 0.56, "Vzz_axis": "along c (along its bonds to Fe and Ni)", "isotope": "61Ni", "quadrupole_coupling_size_MHz": 10.4, "highest_NQR_line_MHz": 5.45}}}, "ground_state": {"method": "r²SCAN", "program": "our DFT code", "energy_above_hull_meV_per_atom": 37, "magnetic_order": "ferromagnetic"}, "notes_on_the_results": {"notes": ["By Löwdin's projections, Ni's d orbitals hold 8.84 electrons, and dxy + dx²−y² − (dxz + dyz)/2 − dz² is −0.07, with z along the axis of Vzz. These counts move charge from anions to cations, so they compare only between sites with like neighbours, and to about 0.03 electron. A positive imbalance makes Vzz more positive, but uneven p orbitals, which aren't counted, often outweigh it.", "At Fe, a coarser mesh of k-points may change the gradient by up to a quarter, or by 0.04 × 10²¹ V/m² where it is small.", "The remaining notes are on the crystal's structure and ground state.", "Another structure of this formula, one from Alexandria in space group I4_1/amd, lies 22 meV per atom below the crystal."]}, "run_times": {"this_property": ["Our DFT code, r²SCAN single point with electric field gradients, 2 runs (3 atoms, spin-polarised): 79 s (11,979 k-points) and 2.4 min (30,375 k-points) on 16 vCPUs (AMD EPYC).", "Our DFT code, r²SCAN single point (3 atoms, 6,561 k-points, spin-polarised): 35 s on 16 vCPUs (AMD EPYC).", "Together these used 68 vCPU-minutes."]}}